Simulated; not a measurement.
{"formula": "ScIr2Ga3", "space_group": "Cmcm", "property": "relaxed structure and formation energy", "method": {"name": "r²SCAN", "program": "our DFT code", "known_error": "On alloys and other crystals with few anions or none in our tests, it missed measured formation enthalpies by 0.05 eV per atom and volumes by 1.5% on average. Its competing phases and elements may have used any of our builds. Put on one zero, their energies agreed within 0.13 meV per atom in nine of ten, but about one magnetic run in fifty ended in another state."}, "notes": ["A learned potential took the relaxation's first steps, and DFT finished it. No distortion of lower symmetry was looked for, except any that an order of spins or orbitals brings, so the crystal may be unstable against one.", "The values with spin–orbit coupling rest on a further run, with no atom moved. All the others leave it out. In our tests on six compounds, our DFT code and VASP differed by 0.01 eV per atom on average in the coupling's effect on the formation energy.", "The hull is built from a list of measured and predicted phases of these elements, in the same method. Most of those were relaxed by a learned potential and then loosely by DFT, which in a few left the potential's cell as it was.", "In our tests the cohesive energies of 22 transition metals missed by 0.4 eV per atom on average, and a compound carries its elements' errors in proportion.", "The states at the Fermi level are averaged over about 0.1 eV.", "A label such as Ga1 counts that element's sites, in the structure's order.", "The formation energy is relative to hcp Sc (ferromagnetic in r²SCAN, unlike the real metal; the moments lower that metal by about 40 meV per Sc atom), fcc Ir and α-Ga.", "Our list of phases has no other structure of this formula, so none was compared."], "values": {"formation_energy_eV_per_atom": -0.639, "energy_above_hull_meV_per_atom": 92, "cohesive_energy_eV_per_atom": 5.1, "band_gap_eV": 0.0, "states_at_fermi_level_per_eV_per_atom": 0.35, "unenhanced_sommerfeld_coefficient_mJ_per_K2_per_mol_of_atoms": 0.83, "density_g_per_cm3": 10.68, "volume_Å3_per_atom": 16.54, "magnetic_order": "none", "formation_energy_with_spin_orbit_eV_per_atom": -0.621, "band_gap_with_spin_orbit_eV": 0.0, "states_at_fermi_level_with_spin_orbit_per_eV_per_atom": 0.37, "dimensions_of_bonding": 3, "is_polar": false, "nearest_neighbours_Å": {"Ir–Ga": 2.5, "Sc–Ir": 2.88}, "neighbours": {"Sc": "4 Ir at 2.88 Å, 9 Ga at 2.94 to 3.31 Å and 2 Sc at 3.30 Å", "Ir": "6 Ga (2 at 2.50, 2 at 2.52 and 2 at 2.65 Å), 2 Ir at 2.81 Å and 2 Sc at 2.88 Å", "Ga1": "4 Ir at 2.52 Å, 4 Ga (2 at 2.69 and 2 at 2.82 Å) and 1 Sc at 2.94 Å", "Ga2": "4 Ir (2 at 2.50 and 2 at 2.65 Å), 2 Ga at 2.69 and 2.80 Å and 4 Sc (1 at 3.04, 2 at 3.28 and 1 at 3.31 Å) [2 more Ga at 3.27 Å]"}, "lowest_mixture_of_other_formulas": [{"formula": "Ir3Ga5", "space_group": "P-4n2", "share_of_atoms": 0.491, "formation_energy_eV_per_atom": -0.517, "structure_is_from": "the Materials Project"}, {"formula": "Sc6Ir5Ga7", "space_group": "P6_3/mcm", "share_of_atoms": 0.474, "formation_energy_eV_per_atom": -0.943, "structure_is_from": "OQMD"}, {"formula": "ScIr2Ga", "space_group": "Fm-3m", "share_of_atoms": 0.035, "formation_energy_eV_per_atom": -0.872, "structure_is_from": "the Materials Project"}], "energy_above_that_mixture_meV_per_atom": 92}, "structure": {"cell": {"a": 8.905, "b": 7.946, "c": 5.611}, "sites": [["Sc", "4c", 0, 0.1093, 0.25], ["Ir", "8e", 0.2656, 0, 0], ["Ga", "4c", 0, 0.4795, 0.25], ["Ga", "8g", 0.1571, 0.7693, 0.25]], "relaxed_in": "r²SCAN", "before_relaxation": {"source": "a calculated one from the Alexandria database", "space_group": "Cmcm", "cell": {"a": 8.958, "b": 8.066, "c": 5.638}, "sites": [["Sc", "4c", 0, 0.1045, 0.25], ["Ir", "8e", 0.265, 0, 0], ["Ga", "4c", 0, 0.4656, 0.25], ["Ga", "8g", 0.1567, 0.7672, 0.25]]}}, "notes_on_the_results": {"notes": ["No lower state came from starting with parallel spins."]}, "run_times": {"relaxation_and_ground_state": ["The learned potential PET-MAD, first guess at the structure, which DFT may not use (12 atoms): 21 s on 4 vCPUs (AMD EPYC).", "Our DFT code, r²SCAN single point, 4 runs (12 atoms): from 16 s (180 k-points, light settings) to 36 s (180 k-points, spin-polarised, light settings) on 4 vCPUs (Intel Xeon), summing to 1.7 min.", "Our DFT code, r²SCAN single point (12 atoms, 500 k-points): 15 s on 16 vCPUs (Intel Xeon).", "Our DFT code, r²SCAN relaxation (12 atoms, 200 k-points, 6 steps): 12 s on 16 vCPUs (Intel Xeon).", "Our DFT code, r²SCAN single point with band energies (12 atoms, 240 k-points, bands at 197 k-points): 23 s on 16 vCPUs (Intel Xeon).", "Our DFT code, r²SCAN single point with density of states (12 atoms, 108 k-points, 864-point k-mesh for the density of states): 16 s on 16 vCPUs (Intel Xeon).", "Our DFT code, r²SCAN+SOC single point with density of states (12 atoms, 108 k-points, 864-point k-mesh for the density of states): 60 s on 16 vCPUs (Intel Xeon).", "Together these used 42 vCPU-minutes."]}}